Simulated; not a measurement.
{"formula": "MgHf2Pd2", "space_group": "P4/mbm", "property": "orbital make-up of the electronic states", "method": {"name": "r²SCAN, with Löwdin's projections of the states", "program": "our DFT code", "known_error": "In our tests on 61 crystals, our DFT code and VASP agreed within 0.05 eV on a centre and 1 point on a share nine times in ten, but another choice of orbitals often changes a share by 10 to 60% of itself, and typically moves a centre by 0.1 eV, or by 0.3 for an early metal's d and 0.7 for a metal's p."}, "notes": ["Our DFT code projects the states on free atoms' orbitals, made orthogonal by Löwdin's method, and our own script averages over energy, so counts and shares are approximate.", "A shell's centre is the mean energy of the middle 80% of its filled states, over all its element's atoms, and its marks are the means around their 10% and 90% points. Its count includes its share of the bonds, so a formally empty shell has one too.", "Energies are from the Fermi level, and states are counted down to −12 eV, or −17 for Hf 5d. A shell may have gaps between its marks, so its centre is a mean and needn't be a level. Weight in a distant band can pull a mark far out, and the centre too.", "Densities of states are of both spins, and are converged to about 5%, except beside narrow peaks and in dips. Those at the Fermi level are averaged over about 0.1 eV, so beside a steep edge they take in its tail.", "The rest of the states lies in shells that aren't named, such as most elements' outer s, or in no orbital, as between the atoms. Most metals' empty p shells aren't projected on, so their neighbours' counts and shares take in part of that weight.", "These states are calculated without spin–orbit coupling, which would split Hf 5d."], "values": {"filled_shells": {"Hf 5d": {"electrons_per_atom": 3.1, "centre_eV": -2.3, "lower_mark_eV": -5.0, "upper_mark_eV": -0.2}, "Pd 4d": {"electrons_per_atom": 9.2, "centre_eV": -4.05, "lower_mark_eV": -5.1, "upper_mark_eV": -2.8}}, "states_at_the_fermi_level_per_eV_per_atom": 0.6, "mean_states_per_eV_per_atom_in_ranges_from_the_fermi_level": {"−1.5 to 0 eV": 0.59, "−0.3 to 0 eV": 0.77, "0 to 0.3 eV": 0.44, "0 to 1.5 eV": 0.63}, "shares_at_the_fermi_level_percent": {"Hf 5d": 66, "Pd 4d": 8, "the rest": 26}, "states_at_the_fermi_level_per_eV_per_atom_of_its_element": {"Hf 5d": 0.99, "Pd 4d": 0.12}}, "structure": {"cell": {"a": 7.593, "c": 3.284}, "sites": [["Mg", "2a", 0, 0, 0], ["Hf", "4h", 0.1657, 0.6657, 0.5], ["Pd", "4g", 0.3694, 0.8694, 0]], "relaxed_in": "r²SCAN", "starting_structure": "a calculated one from the Alexandria database"}, "ground_state": {"method": "r²SCAN", "program": "our DFT code", "energy_above_hull_meV_per_atom": 36, "magnetic_order": "none"}, "notes_on_the_results": {"notes": ["Within 1.5 eV of the Fermi level the density of states, per eV and atom and averaged over about 0.1 eV, is highest (0.93) at +1.20 eV. It stays above half of that from +0.28 to +1.48 eV. Within 1.5 eV of the Fermi level it is lowest (0.33) at −1.15 eV."]}, "run_times": {"this_property": ["Our DFT code, r²SCAN single point with density of states (10 atoms, 275 k-points, 1,620-point k-mesh for the density of states): 13 s on 16 vCPUs (AMD EPYC)."]}}